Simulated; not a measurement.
{"formula": "Sc6AuZn5", "space_group": "Cmmm", "property": "orbital make-up of the electronic states", "method": {"name": "r²SCAN, with Löwdin's projections of the states", "program": "our DFT code", "known_error": "In our tests on 61 crystals, our DFT code and VASP agreed within 0.05 eV on a centre and 1 point on a share nine times in ten, but another choice of orbitals often changes a share by 10 to 60% of itself, and typically moves a centre by 0.1 eV, or by 0.3 for an early metal's d and 0.7 for a metal's p."}, "notes": ["Our DFT code projects the states on free atoms' orbitals, made orthogonal by Löwdin's method, and our own script averages over energy, so counts and shares are approximate.", "A shell's centre is the mean energy of the middle 80% of its filled states, over all its element's atoms, and its marks are the means around their 10% and 90% points. Its count includes its share of the bonds, so a formally empty shell has one too.", "In our tests against measurement (in arXiv:1505.05245 and arXiv:2007.11150), r²SCAN put the d states of Zn and Cd 1.6 to 3.2 eV too high.", "Energies are from the Fermi level, and states are counted down to −12 eV, or −17 for Sc 3d and Zn 3d. A shell may have gaps between its marks, so its centre is a mean and needn't be a level. Weight in a distant band can pull a mark far out, and the centre too.", "Densities of states are of both spins, and are converged to about 5%, except beside narrow peaks and in dips. Those at the Fermi level are averaged over about 0.1 eV, so beside a steep edge they take in its tail.", "The rest of the states lies in shells that aren't named, such as most elements' outer s, or in no orbital, as between the atoms. Most metals' empty p shells aren't projected on, so their neighbours' counts and shares take in part of that weight.", "The d shell of Sc is wide enough to take in part of the neighbours' states, so its weight in the filled states and at the Fermi level can be too high.", "These states are calculated without spin–orbit coupling, which would split Au 5d."], "values": {"filled_shells": {"Sc 3d": {"electrons_per_atom": 2.1, "centre_eV": -1.71, "lower_mark_eV": -5.1, "upper_mark_eV": -0.2}, "Au 5d": {"electrons_per_atom": 9.5, "centre_eV": -5.35, "lower_mark_eV": -5.7, "upper_mark_eV": -4.6}, "Zn 3d": {"electrons_per_atom": 9.9, "centre_eV": -7.29, "lower_mark_eV": -7.4, "upper_mark_eV": -7.1}}, "states_at_the_fermi_level_per_eV_per_atom": 0.67, "mean_states_per_eV_per_atom_in_ranges_from_the_fermi_level": {"−1.5 to 0 eV": 0.64, "−0.3 to 0 eV": 0.64, "0 to 0.3 eV": 0.69, "0 to 1.5 eV": 0.89}, "shares_at_the_fermi_level_percent": {"Sc 3d": 76, "Zn 3d": 1, "Au 5d": 1, "the rest": 22}, "states_at_the_fermi_level_per_eV_per_atom_of_its_element": {"Sc 3d": 1.02, "Au 5d": 0.073, "Zn 3d": 0.017}}, "structure": {"cell": {"a": 4.729, "b": 14.184, "c": 6.654}, "sites": [["Sc", "4k", 0, 0, 0.2508], ["Sc", "8n", 0, 0.3331, 0.2516], ["Au", "2b", 0.5, 0, 0], ["Zn", "2c", 0.5, 0, 0.5], ["Zn", "4i", 0, 0.1712, 0], ["Zn", "4j", 0, 0.1673, 0.5]], "relaxed_in": "r²SCAN", "starting_structure": "a calculated one from the Alexandria database"}, "ground_state": {"method": "r²SCAN", "program": "our DFT code", "energy_above_hull_meV_per_atom": 0, "magnetic_order": "none"}, "notes_on_the_results": {"notes": ["Within 1.5 eV of the Fermi level the density of states, per eV and atom and averaged over about 0.1 eV, is highest (1.29) at +1.20 eV. Within 1.5 eV of the Fermi level it is lowest (0.33) at +0.80 eV."]}, "run_times": {"this_property": ["Our DFT code, r²SCAN single point with density of states (12 atoms, 384 k-points, 2,250-point k-mesh for the density of states): 51 s on 16 vCPUs (AMD EPYC)."]}}